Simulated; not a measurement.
{"property": "core-level binding energies and their shifts (XPS)", "surface": "amorphous SiO₂ with 4.1 Si–CH₃ per nm²", "species": "XeF2 (xenon difluoride), after a reaction on the surface. It is split into Xe (with no bond to the surface), CH3F (with CH3 from the slab, with no bond to the surface) and F (bonded to the surface's Si). Within the adsorbate 2 Xe–F bonds opened. Within the slab 1 Si–O and 1 Si–C bonds opened and 1 Si–O bond formed.", "structure_from": "r²SCAN+rVV10 in our DFT code relaxed it, after a search with a learned potential. That search was for the whole adsorbate and met this product on the way, so other products may lie lower, and the barrier to it wasn't calculated. In that functional it lies at -6.41 eV from the clean slab and the free adsorbate.", "series": ["Core levels of the products of the adsorption of fluorinating gases on amorphous SiO₂ with 4.1 Si–CH₃ per nm², changing the gas", "Core levels of the products of the adsorption of XeF2 on the metals, nitrides and oxides that meet in selective deposition, changing the surface", "Core levels of the products of the adsorption of XeF2 on amorphous SiO₂, changing how the surface is ended"], "slab": "The slab was cut from a glass that the learned potential PET-MAD-S 1.6 quenched from the melt, and that r²SCAN+rVV10 relaxed to zero stress. Its lower part is held, and the cut bonds there are capped with H or OH. That potential chose which silanols to condense, and annealed the top, and r²SCAN+rVV10 then chose among several forms. CH₃ took the place of every silanol's OH, and one Si bears two. Here its cell has 54 O, 29 Si, 24 H, 6 C, Xe and 2 F in all, on 1.45 nm², which makes 0.69 of the added species per nm². This is one patch of 1.5 nm² of one glass, whose sites differ from each other and from other patches'. It has strained small rings, and hollows about 5 Å deep. Its CH₃ are crowded, so taking one off can also release strain.", "definition": "A binding energy is the energy that takes one electron out of that atom's core shell, with the other electrons relaxed and the nuclei held, as in the main line of an X-ray photoelectron spectrum (XPS). It counts from the clean face's vacuum level, with the substrate's own lines held where they are on the clean face, as spectra are aligned in practice. A measured spectrum counts from the sample's Fermi level, and so lies several eV lower, so it's the distances between the lines here, the substrate's included, that compare with one. A shift is this line less the other, so that a positive one is a higher binding energy. Its initial-state part is the change in the depth of the shell's Kohn–Sham level without a hole, and its final-state part is the rest, which is negative where the hole is better screened. Satellites, multiplets and vibrations are left out.", "method": "Plane-wave PAW DFT in VASP 6.6.1, in r²SCAN, HSE06 and PBEsol, all on that one structure, with a cutoff of 450 eV, real-space projectors, Gaussian smearing of 0.05 eV, the Γ point, and the Coulomb kernel cut off across the vacuum. The PAW files are O, Si_GW, H, C, Xe_GW and F. Each energy is the difference of two self-consistent total energies, with and without the hole (ΔSCF). The hole is spherical and has no spin, and the rest of the core is frozen. The runs have no spin. The electron leaves the slab. Our own classical correction turns the thin slab, with a hole in every cell, into a thick solid with one hole. It treats the hole as a charge in a layered dielectric (after Komsa and Pasquarello, Phys. Rev. Lett. 110, 095505, 2013), whose permittivity is the slab's own answer to a field in r²SCAN. With a hole the bands' fillings are held, with few or no empty bands, so VASP's warnings of too few bands and of their order are expected. The energy is minimised until a step gains under 3 meV, or for at most 16 steps (twice, if those still gain over 30), in PBEsol from the ground state's orbitals, and then in each other functional from the last one's. That aims at the state which grows out of the ground state, though where the hole pulls an empty level down, electrons can drift into it. Charges are Bader's, from critic2, and count the hole's own. They're only a rough guide to a shift, since a hole makes its atom's basin swell, and the border between two atoms of one element moves easily. So a species' gain of Bader electrons overstates what the hole draws from the slab, most of all where its atom is bonded to the surface. A bond here is a distance within about 0.4 Å of the sum of two covalent radii.", "scale": "The calculation gives only differences, so each functional is made to match one measured line of each element, which no shift depends on: F 1s at 694.31 eV in HF gas (as given by Beach, 1985); Xe 3d5/2 at 676.7 eV in Xe gas (as given by Schippers et al., 2014); Si 2p3/2 at 107.1 eV in SiH4 gas (our estimate from the 107.3 eV that Ozaki et al., 2016 give for Si 2p, which we take for the doublet's centre); C 1s at 290.84 eV in CH4 gas (as given by Wang and Chong, 2025); O 1s at 539.9 eV in H2O gas (as given by Ozaki et al., 2016).", "known_errors": "Our lab check was on OH, water and small molecules on oxides, half of them on TiO₂. r²SCAN missed 14 measured shifts between two lines of one element in one sample by 0.30 eV on average, or 11% of their mean size (HSE06 by 0.31 eV and PBEsol by 0.29 eV), and by 1.1 at most, and had the right sign in 14 of the 14 of 0.2 eV or more. It missed 4 distances between lines of unlike elements by 0.34 eV on average, or 0.16% (HSE06 by 0.26 eV and PBEsol by 0.53 eV), and by 0.5 at most. That met our own marks. It had no case like this one, with such a species on this sort of substrate, so these values' errors may be larger. On the molecules by which we chose the PAW files, r²SCAN's shifts differed on average from those of all-electron PySCF, whose whole core relaxes, by 0.03 eV for F (3%; 8 molecules; 0.01 eV in the final-state part alone), 0.04 eV for Xe (1%; 2 molecules; 0.05 eV in the final-state part alone), 0.18 eV for Si (7%; 6 molecules; 0.11 eV in the final-state part alone), 0.05 eV for C (1%; 10 molecules; 0.03 eV in the final-state part alone) and 0.03 eV for O (2%; 8 molecules; 0.05 eV in the final-state part alone). In tests on a few insulators and semiconductors, a line moved by 0.03 eV on average and 0.16 at most with the holes twice as far apart, at the same coverage (21 holes, in PBEsol); by 0.03 eV on average and 0.10 at most with a thicker slab (9 holes, in PBEsol); by 0.01 eV on average and 0.08 at most with a finer k-mesh (15 holes, in PBEsol); by 0.03 eV on average and 0.13 at most with a cutoff of 600 eV and exact projectors (9 holes, in r²SCAN). Between our thin slabs of one compound, the distance of the substrate's own lines from each other varies by up to about 0.4 eV (0.7 in SrTiO₃). No shift of a surface species from a free molecule was checked against measurements, and such a one also has the error of the face's vacuum level. The lines are for this coverage, and include the field of the species in the other cells. In three PBEsol tests outside metals, a quarter of the coverage moved a line by 0.14 to 0.37 eV, or 14 to 27% of the species' change to the vacuum level. A line also depends on its structure: bonds 0.02 Å shorter moved one molecule's Hf 4f by 0.22 eV.", "substrate": {"about": "Its own lines are of a hole on one atom near the clean slab's middle, which is only 5 Å under its outermost atoms, moved by their initial-state shifts to the mean of that element's atoms there.", "binding_energy_eV": {"Si 2p3/2": {"r²SCAN": 108.09, "HSE06": 108.1, "PBEsol": 107.83}, "O 1s": {"r²SCAN": 537.34, "HSE06": 537.28, "PBEsol": 537.31}}, "standard_deviation_of_those_atoms'_levels_in_r²SCAN_eV": {"Si": 0.22, "O": 0.18}, "electronic_permittivity_in_the_slab's_middle_in_r²SCAN": 2.3, "change_of_the_vacuum_level_from_the_clean_face's_in_r²SCAN_eV": 0.28}, "lines": [{"line": "F 1s", "atom": "F1", "which_is": "F, bonded to Si of the surface", "atoms_like_it_with_itself": 1, "bond_lengths_ang": {"surface Si": [1.59]}, "height_over_the_clean_face's_outermost_heavy_atom_ang": -0.1, "binding_energy_eV": {"r²SCAN": 691.61, "HSE06": 691.53, "PBEsol": 691.54}, "shifts": [{"from": "free XeF2's F bonded to Xe", "eV": {"r²SCAN": 0.27, "HSE06": 0.31, "PBEsol": 0.08}, "initial-state_part_in_r²SCAN_eV": -0.15, "final-state_part_in_r²SCAN_eV": 0.42}], "in_r²SCAN": {"bader_charge_without_and_with_the_hole_e": [-0.85, -0.02], "species'_gain_of_bader_electrons_with_the_hole": 0.17, "correction_for_the_hole's_images_already_included_eV": 2.33}}, {"line": "Xe 3d5/2", "atom": "Xe2", "which_is": "Xe (which has no bond to the surface)", "atoms_like_it_with_itself": 1, "height_over_the_clean_face's_outermost_heavy_atom_ang": -1.2, "binding_energy_eV": {"r²SCAN": 675.17, "HSE06": 675.13, "PBEsol": 675.09}, "shifts": [{"from": "free XeF2's Xe bonded to 2 F", "eV": {"r²SCAN": -4.45, "HSE06": -4.7, "PBEsol": -4.39}, "initial-state_part_in_r²SCAN_eV": -3.66, "final-state_part_in_r²SCAN_eV": -0.79}], "in_r²SCAN": {"bader_charge_without_and_with_the_hole_e": [0.02, 0.97], "species'_gain_of_bader_electrons_with_the_hole": 0.06, "correction_for_the_hole's_images_already_included_eV": 2.24}}, {"line": "F 1s", "atom": "F3", "which_is": "F, bonded to C of the surface", "atoms_like_it_with_itself": 1, "bond_lengths_ang": {"surface C": [1.39]}, "height_over_the_clean_face's_outermost_heavy_atom_ang": -0.2, "binding_energy_eV": {"r²SCAN": 691.34, "HSE06": 691.3, "PBEsol": 691.39}, "shifts": [{"from": "free XeF2's F bonded to Xe", "eV": {"r²SCAN": -0.01, "HSE06": 0.08, "PBEsol": -0.08}, "initial-state_part_in_r²SCAN_eV": -0.5, "final-state_part_in_r²SCAN_eV": 0.49}], "in_r²SCAN": {"bader_charge_without_and_with_the_hole_e": [-0.68, 0.07], "species'_gain_of_bader_electrons_with_the_hole": 0.25, "correction_for_the_hole's_images_already_included_eV": 2.28}}, {"line": "Si 2p3/2", "atom": "Si4", "which_is": "surface Si bonded to 2 O and C, and to F of the species", "atoms_like_it_with_itself": 1, "bond_lengths_ang": {"O": [1.63, 1.63], "C": [1.83], "species F": [1.59]}, "height_over_the_clean_face's_outermost_heavy_atom_ang": -0.4, "binding_energy_eV": {"r²SCAN": 107.82, "HSE06": 107.85, "PBEsol": 107.62}, "shifts": [{"from": "the substrate's own line", "eV": {"r²SCAN": -0.27, "HSE06": -0.25, "PBEsol": -0.21}, "initial-state_part_in_r²SCAN_eV": -0.49, "final-state_part_in_r²SCAN_eV": 0.22}], "in_r²SCAN": {"bader_charge_without_and_with_the_hole_e": [3.12, 3.04], "correction_for_the_hole's_images_already_included_eV": 2.31}}, {"line": "C 1s", "atom": "C5", "which_is": "surface C bonded to 3 H, and to F of the species", "atoms_like_it_with_itself": 1, "bond_lengths_ang": {"H": [1.09, 1.09, 1.09], "species F": [1.39]}, "height_over_the_clean_face's_outermost_heavy_atom_ang": -1.4, "binding_energy_eV": {"r²SCAN": 291.9, "HSE06": 291.91, "PBEsol": 291.76}, "in_r²SCAN": {"bader_charge_without_and_with_the_hole_e": [0.51, -0.46], "correction_for_the_hole's_images_already_included_eV": 2.22}}, {"line": "O 1s", "atom": "O6", "which_is": "surface O bonded to 2 Si", "atoms_like_it_with_itself": 1, "bond_lengths_ang": {"Si": [1.63, 1.65]}, "height_over_the_clean_face's_outermost_heavy_atom_ang": -3.8, "binding_energy_eV": {"r²SCAN": 537.29, "HSE06": 537.23, "PBEsol": 537.26}, "shifts": [{"from": "the substrate's own line", "eV": {"r²SCAN": -0.05, "HSE06": -0.05, "PBEsol": -0.05}, "initial-state_part_in_r²SCAN_eV": -0.02, "final-state_part_in_r²SCAN_eV": -0.03}], "in_r²SCAN": {"bader_charge_without_and_with_the_hole_e": [-1.62, -0.9], "correction_for_the_hole's_images_already_included_eV": 2.11}}, {"line": "Si 2p3/2", "atom": "Si7", "which_is": "surface Si bonded to 3 O and C", "atoms_like_it_with_itself": 1, "bond_lengths_ang": {"O": [1.64, 1.65, 1.65], "C": [1.84]}, "height_over_the_clean_face's_outermost_heavy_atom_ang": -2.7, "binding_energy_eV": {"r²SCAN": 107.59, "HSE06": 107.61, "PBEsol": 107.38}, "shifts": [{"from": "the substrate's own line", "eV": {"r²SCAN": -0.5, "HSE06": -0.49, "PBEsol": -0.45}, "initial-state_part_in_r²SCAN_eV": -0.41, "final-state_part_in_r²SCAN_eV": -0.09}], "in_r²SCAN": {"bader_charge_without_and_with_the_hole_e": [3.12, 3.0], "correction_for_the_hole's_images_already_included_eV": 2.15}}], "agreement_of_the_functionals": {"shifts_whose_sign_they_agree_on": 3, "shifts_whose_sign_they_disagree_on": 0, "other_shifts_within_0.1_eV_of_zero_in_one_or_more": 3, "their_mean_span": "0.14 eV, or 15% of the shifts' mean size"}, "clean_face's_top_atoms'_binding_energies_in_r²SCAN_eV": ["C bonded to 3 H and Si, 0.7 Å deep: 289.31", "Si bonded to 3 O and C, 1.6 Å deep: 107.43", "O bonded to 2 Si, 1.6 Å deep: 537.11", "Si bonded to 2 O and 2 C, 1.8 Å deep: 106.66", "Si bonded to 4 O, 2.1 Å deep: 108.08"], "structure": {"about": "In Å, with z along the outward normal. The atoms with lines are numbered, and the rest of the species and the slab's nearest atoms follow.", "cell_ang": [[12.048, 0.0, 0.0], [-0.184, 12.041, 0.0], [0.0, 0.0, 23.0]], "atoms": ["F1 0.00 0.00 0.00", "Xe2 -5.06 -3.05 -1.08", "F3 -6.14 -6.32 -0.07", "Si4 0.79 -1.35 -0.28", "C5 -6.56 -6.72 -1.34", "O6 1.38 -3.27 -3.70", "Si7 0.13 -3.28 -2.63", "H -6.52 -7.80 -1.39", "H -5.91 -6.27 -2.09", "H -7.59 -6.36 -1.48", "Si 3.01 -3.20 -3.70", "O 0.23 -1.94 -1.69", "O 2.36 -0.95 -0.47", "O -1.35 -3.29 -3.35", "C 0.56 -2.46 1.16", "C 0.26 -4.75 -1.53", "H -3.80 -6.10 0.14", "H 0.88 -1.94 2.07", "H -0.26 -4.56 -0.59", "H 1.16 -3.37 1.06", "H -0.48 -2.75 1.28", "H -0.18 -5.63 -1.98", "H 1.31 -4.98 -1.30", "H -1.60 1.12 -1.66", "O 3.45 -2.32 -2.40", "O 3.65 -4.72 -3.75", "O 3.65 -2.40 -4.97", "H -2.60 0.94 -0.21", "Si 3.15 -0.81 -1.87", "Si -2.00 -2.26 -4.42", "O -0.72 -1.31 -4.72"]}, "run_times": ["the ground state of a slab in VASP, in PBEsol and then r²SCAN and then HSE06, with its answer to a field (116 atoms): 987 s on 16 vCPUs (AMD EPYC).", "a core hole of a slab in VASP, in PBEsol and then r²SCAN and then HSE06, 7 runs (116 atoms): 435 to 883 s each on 16 vCPUs (AMD EPYC, Intel Xeon)."]}